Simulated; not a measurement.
{"formula": "Ge3Sb4O12", "space_group": "I-43d", "property": "orbital make-up of the electronic states", "method": {"name": "r²SCAN, with Löwdin's projections of the states", "program": "our DFT code", "known_error": "In our tests on 61 crystals, our DFT code and VASP agreed within 0.05 eV on a centre and 1 point on a share nine times in ten, but another choice of orbitals often changes a share by 10 to 60% of itself, and typically moves a centre by 0.1 eV, or by 0.3 for an early metal's d and 0.7 for a metal's p."}, "notes": ["Our DFT code projects the states on free atoms' orbitals, made orthogonal by Löwdin's method, and our own script averages over energy, so counts and shares are approximate.", "A shell's centre is the mean energy of the middle 80% of its filled states, over all its element's atoms, and its marks are the means around their 10% and 90% points. Its count includes its share of the bonds, so a formally empty shell has one too.", "What a shell has below the lowest energy that is counted, as in the 2s bands of N, O and F, is left out, so its count can be short.", "Energies are from the valence-band top, and states are counted down to −12 eV, or −17 for Ge 4s and Sb 5s. A shell may have gaps between its marks, so its centre is a mean and needn't be a level. Weight in a distant band can pull a mark far out, and the centre too.", "The shares of the highest filled and the lowest empty state are means over any states that are degenerate with them. Those within 0.3 eV can differ, since a flatter band nearby can outweigh that state.", "The rest of the states lies in shells that aren't named, such as most elements' outer s, or in no orbital, as between the atoms.", "These states are calculated without spin–orbit coupling, which would split Sb 5p.", "The remaining notes are on the crystal's structure and ground state.", "The gap in r²SCAN is typically 20 to 30% too narrow, by our tests."], "structure": {"cell": {"a": 10.553}, "sites": [["Ge", "12a", 0.375, 0, 0.25], ["Sb", "16c", 0.0979, 0.0979, 0.0979], ["O", "48e", 0.0337, 0.1189, 0.6786]], "relaxed_in": "r²SCAN", "starting_structure": "a calculated one from the Materials Project"}, "values": {"filled_shells": {"Ge 4s": {"electrons_per_atom": 0.5, "centre_eV": -7.99, "lower_mark_eV": -9.6, "upper_mark_eV": -4.7}, "Ge 4p": {"electrons_per_atom": 1.0, "centre_eV": -4.63, "lower_mark_eV": -7.0, "upper_mark_eV": -2.3}, "Sb 5s": {"electrons_per_atom": 1.6, "centre_eV": -5.55, "lower_mark_eV": -9.4, "upper_mark_eV": -0.3}, "Sb 5p": {"electrons_per_atom": 1.4, "centre_eV": -3.63, "lower_mark_eV": -6.1, "upper_mark_eV": -0.3}, "O 2p": {"electrons_per_atom": 5.1, "centre_eV": -3.12, "lower_mark_eV": -7.0, "upper_mark_eV": -1.1}}, "shares_within_0.3_eV_of_the_valence_band_top_percent": {"O 2p": 56, "Sb 5s": 22, "Sb 5p": 18, "Ge 4p": 1, "the rest": 2}, "shares_within_0.3_eV_of_the_conduction_band_bottom_percent": {"Sb 5p": 50, "Ge 4s": 16, "O 2p": 12, "Ge 4p": 2, "Sb 5s": 1, "the rest": 18}, "shares_of_the_highest_filled_state_percent": {"O 2p": 56, "Sb 5s": 22, "Sb 5p": 21, "Ge 4p": 1, "the rest": 1}, "shares_of_the_lowest_empty_state_percent": {"Sb 5p": 53, "Ge 4s": 17, "O 2p": 8, "Ge 4p": 3, "Sb 5s": 1, "the rest": 19}}, "ground_state": {"method": "r²SCAN", "program": "our DFT code", "energy_above_hull_meV_per_atom": 8, "magnetic_order": "none"}, "run_times": {"this_property": ["Our DFT code, r²SCAN single point with density of states (38 atoms, 4×4×4 k-mesh, 8×8×8 k-mesh for the density of states): 50 s on 16 vCPUs (AMD EPYC)."]}}